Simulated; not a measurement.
{"formula": "BaAu10In2", "space_group": "Fmmm", "property": "optical response and colour of a metal", "method": {"name": "r²SCAN", "program": "dft", "known_error": "In our tests on 21 metals, its reflectance near 633 nm missed the measured one by 4 percentage points in the median, but by 19 to 28 in copper, TiN and AuAl₂, and in an earlier test by 38 in VN."}, "notes": ["The spectrum is that of independent particles, without local fields or spin–orbit coupling. The free electrons' damping isn't calculated, but taken as 0.1 eV. The transitions between bands are smeared by 0.1 eV, and their lifetimes, which would smooth peaks and dips, are left out.", "A reflectance is a flat surface's at normal incidence, and the colour is that of its mirror reflection in daylight. They and ε are means over polarisations. The film is free-standing and has that mean ε, and the sunlight is AM1.5G. The sphere is far smaller than the wavelength, and a value for a range is a mean over photon energy.", "r²SCAN puts the filled d bands of Au too high, so any transitions from them begin too low, in a true metal by some tenths of an eV.", "The lowest plasmon is taken as the first energy at which ε₁ rises through zero with an ε₂ under 2, or under 5 if that zero is sharp."], "structure": {"cell": {"a": 5.763, "b": 12.529, "c": 14.835}, "sites": [["Ba", "4a", 0, 0, 0], ["Au", "8e", 0.25, 0.25, 0], ["Au", "16m", 0, 0.1105, 0.3898], ["Au", "16m", 0, 0.1762, 0.1701], ["In", "8d", 0.25, 0, 0.25]], "relaxed_in": "r²SCAN", "starting_structure": "a guess, made by putting other elements into a known structure and scaling its cell"}, "values": {"unscreened_plasma_energy_of_free_electrons_eV": 4.48, "least_unscreened_plasma_energy_over_polarisations_eV": 3.8, "polarisation_of_plasmon_and_onset": "along a", "lowest_plasmon_eV": null, "interband_onset_eV": null, "reflectance_percent": {"450 nm": 59, "550 nm": 72, "633 nm": 73, "650 nm": 73}, "permittivity_at_633_nm": {"ε1": -16, "ε2": 19}, "interband_ε2": {"0.5 eV": 76, "0.75 eV": 68, "1 eV": 61, "1.25 eV": 49, "1.5 eV": 32, "2 eV": 17, "3 eV": 7.3, "5 eV": 4.8}, "plasmonic_quality_−ε1/ε2_at_633_nm": 0.85, "colour_CIELAB": {"L*": 88, "a*": -3, "b*": 10, "C*": 10}, "sunlight_absorbed_by_an_opaque_piece_percent": 29, "daylight_through_a_10_nm_film_percent": 28, "width_of_hyperbolic_range_eV": 0.0, "absorption_of_a_small_sphere_in_water_um2_per_um3": {"400 to 700 nm": 23, "700 to 1350 nm": 3.0}, "mean_interband_ε2_from_800_to_2500_nm": 56}, "ground_state": {"method": "r²SCAN", "program": "dft", "energy_above_hull_meV_per_atom": 60, "magnetic_order": "none"}, "notes_on_the_results": {"notes": ["The free electrons' plasma energy is 4.48 eV (4.8 along a, 4.7 along b and 3.8 along c). The plasmon is given for light polarised along a, where the crystal conducts best. That polarisation's ε₁ first rises through zero at 7.12 eV, but with an ε₂ of 2.9 that is too damped to count as a plasmon. With such a loss a zero counts only if its width is under a fifth of its energy, and this one's width is 5.23 eV. That polarisation has no plasmon up to 21 eV.", "For light polarised along a, the ε₂ of the transitions between bands is already over 1 at 0.3 eV, the lowest energy that is looked at, so no onset is given.", "At 633 nm, depending on the polarisation, it reflects 74% along a, 75% along b and 69% along c, a contrast of 6 points.", "The absorption of a small sphere of it in water has no strong, clear peak between 0.5 and 5 eV, but rises to 94 μm² per μm³ by 5 eV. The sphere's plasmon needs ε₁ near −3.5 and a small ε₂.", "From 6.25 eV to 7.54 eV, ε₁ is negative for one polarisation and positive for another, and that is the widest of several such stretches. But to count as hyperbolic it has to be larger in size than ε₂ in both, and no such range is 0.05 eV wide. Within that stretch it comes nearest at 6.96 eV, where ε is −0.17 + 3.0i along a, 0.28 + 3.8i along b and −0.28 + 3.4i along c."]}, "run_times": {"this_property": ["r²SCAN single point with independent-particle optics (13 atoms, 256 k-points, 128-point k-mesh for the optics, 197 bands, k·p interpolation between the k-points): 4.0 min on 4 vCPUs (Intel Xeon)."]}}